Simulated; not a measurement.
{"formula": "Mg6PtSn2", "space_group": "Immm", "property": "Mössbauer parameters", "of": {"nucleus": "119Sn"}, "method": {"name": "r²SCAN", "program": "dft", "known_error": "In our tests its isomer shifts missed 27 measured ones by 0.12 mm/s on average, and its splittings were typically a quarter off, and too large for tin(II)."}, "notes": ["The parameters are for atoms at rest. Velocities are for the γ ray of 23.87 keV. The splitting has the sign of eQVzz, for the excited level's tabulated quadrupole moment Q of −132 mb (Stone, IAEA, INDC(NDS)-0833, 2021).", "The isomer shift is against CaSnO₃ or SnO₂, from the density at the nucleus by a straight line that is fitted to the measured shifts of 27 sites. How well it ranks similar crystals hasn't been tested.", "Spin–orbit coupling is left out, which can move the gradients at and beside Pt and Sn. In our tests it moved some heavy elements' by next to nothing, and Bi's in Bi₂Se₃ by over half."], "values": {"sites": {"Sn": {"isomer_shift_mm_per_s": 1.92, "quadrupole_splitting_mm_per_s": 0.59, "Vzz_1e21_V_per_m2": -6.78, "asymmetry": 0.59, "Vzz_axis": "along a"}}}, "structure": {"cell": {"a": 4.678, "b": 6.686, "c": 13.815}, "sites": [["Mg", "4g", 0, 0.219, 0], ["Mg", "8l", 0, 0.2592, 0.346], ["Pt", "2b", 0, 0.5, 0.5], ["Sn", "4j", 0.5, 0, 0.333]], "relaxed_in": "r²SCAN", "starting_structure": "a calculated one from the Alexandria database"}, "ground_state": {"method": "r²SCAN", "program": "dft", "energy_above_hull_meV_per_atom": 72, "magnetic_order": "none"}, "notes_on_the_results": {"notes": ["By Löwdin's projections, Sn's valence shell holds 1.75 s and 4.41 p electrons, of which the p orbital along the axis of Vzz holds 1.53 electrons, and the two across it 1.44 each on average. These counts move charge from anions to cations, so they compare only between sites with like neighbours, and to about 0.03 electron. In our tests an imbalance of under 0.2 electron followed the gradient poorly. In a few test crystals an s electron was worth about +3.6 mm/s of shift, and a p electron −0.4."]}, "run_times": {"this_property": ["r²SCAN single point with electric field gradients, 2 runs (9 atoms): 13 s (960 k-points) and 22 s (1,728 k-points) on 16 vCPUs (AMD EPYC).", "r²SCAN single point (9 atoms, 432 k-points): 30 s on 4 vCPUs (AMD EPYC).", "Together these used 11 vCPU-minutes."]}}